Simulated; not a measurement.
{"formula": "MgAgAu2", "space_group": "I-4m2", "property": "electric field gradients and quadrupole couplings", "method": {"name": "r²SCAN", "program": "dft", "known_error": "In our tests on 74 crystals, 83 quadrupole couplings of various elements lay typically 10% from the measured ones, and within 25% four times in five, though small ones can be far off."}, "notes": ["Spin–orbit coupling is left out, which can move the gradients at and beside Au. In our tests it moved some heavy elements' by next to nothing, and Bi's in Bi₂Se₃ by over half."], "caution": "Some of these results are doubtful; see the notes after them.", "structure": {"cell": {"a": 4.074, "c": 8.344}, "sites": [["Mg", "2a", 0, 0, 0], ["Ag", "2c", 0, 0.5, 0.25], ["Au", "2b", 0, 0, 0.5], ["Au", "2d", 0, 0.5, 0.75]], "relaxed_in": "r²SCAN", "starting_structure": "a calculated one from the Alexandria database"}, "values": {"sites": null}, "ground_state": {"method": "r²SCAN", "program": "dft", "energy_above_hull_meV_per_atom": 7, "magnetic_order": "none"}, "notes_on_the_results": {"notes": ["The gradients are for atoms at rest. Vzz is the tensor's principal value of largest size, in 10²¹ V/m², and η its asymmetry. C_Q is the size of eQVzz/h, for ¹⁹⁷Au, which has spin 3/2 and Q = +547 mb (Stone, IAEA, INDC(NDS)-0833, 2021). A site's number counts its element's sites in the structure's order. None is given as a value, since a gradient at Au didn't settle.", "At Au1, Vzz = −12.6 along c and η = 0, so ¹⁹⁷Au has C_Q = 167 MHz and its NQR line at 83.4 MHz.", "The gradient at Au2 didn't settle, since its Vzz of about −0.08 changes by 0.07 on a coarser mesh of k-points.", "By Löwdin's projections, Au1's d orbitals hold 9.81 electrons, and dxy + dx²−y² − (dxz + dyz)/2 − dz² is +0.01, with z along the axis of Vzz. These counts move charge from anions to cations, so they compare only between sites with like neighbours, and to about 0.03 electron. A positive imbalance makes Vzz more positive, but uneven p orbitals, which aren't counted, often outweigh it.", "Vzz at other sites: Mg +0.17, Ag +3.09.", "At another element's site that isn't called unsure, a coarser mesh of k-points may change the gradient by up to a quarter, or by 0.04 × 10²¹ V/m² where it is small.", "The remaining notes are on the crystal's structure and ground state.", "Another structure of this formula, one from Alexandria in space group Pmmn, lies 6 meV per atom below the crystal."]}, "run_times": {"this_property": ["r²SCAN single point with electric field gradients (4 atoms, 16,000 k-points, 800 eV cutoff): 60 s on 16 vCPUs (Intel Xeon).", "r²SCAN single point with electric field gradients (4 atoms, 5,488 k-points, 800 eV cutoff): 2.0 min on 4 vCPUs (Intel Xeon).", "r²SCAN single point (4 atoms, 3,200 k-points): 34 s on 4 vCPUs (Intel Xeon).", "Together these used 26 vCPU-minutes."]}}